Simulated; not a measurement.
{"material": "amorphous Hf₅₃Y₄₇ oxynitride with 22% N", "nominal_atomic_percent": {"Hf": 20.46, "N": 13.51, "O": 47.89, "Y": 18.15}, "how_its_cells_were_made": "The learned potential PET-MAD-S 1.6 cooled 6 melts of about 101 atoms (starting temperature 4400 to 4500 K) at 98 to 300 K/ps, with its pressure corrected to DFT's, to 45% of their starting temperature, and then to 300 K in a few ps. VASP, in r²SCAN+rVV10 without spin, then relaxed each glass's atoms and volume at 0 K. Springs kept the hot anions from pairing. So fast a quench leaves more disorder than a real glass has, and the composition may really crystallise or unmix.", "cell": "Number 5 of 6. One cell's values scatter about the glass's.", "atoms_in_the_cell": {"Hf": 20, "N": 13, "O": 49, "Y": 19}, "structure": {"method": "A learned potential's quench, last relaxed in r²SCAN+rVV10 by our DFT code.", "cubic_cell_side_angstrom": 11.128, "positions_angstrom": {"Hf": [[9.68, 5.34, 7.13], [4.23, 0.18, 7.14], [11.03, 7.43, 1.33], [6.83, 6.97, 5.63], [9.67, 8.38, 6.27], [3.95, 2.76, 9.32], [2.01, 10.6, 9.95], [2.19, 10.04, 2.05], [4.51, 6.96, 3.03], [1.0, 2.66, 6.56], [6.86, 1.52, 10.01], [6.75, 4.14, 3.89], [4.86, 9.85, 4.39], [9.8, 6.29, 4.01], [1.06, 5.0, 10.36], [10.33, 10.57, 4.39], [1.71, 5.01, 3.28], [0.3, 10.89, 7.25], [6.9, 0.98, 3.95], [6.35, 5.85, 9.03]], "N": [[8.19, 5.47, 5.14], [5.34, 2.46, 10.92], [3.47, 8.89, 3.15], [5.24, 3.9, 5.29], [9.38, 8.38, 4.23], [9.59, 10.4, 6.4], [5.98, 8.06, 4.19], [4.79, 0.74, 5.25], [6.02, 5.48, 2.61], [5.32, 1.5, 8.28], [0.38, 1.02, 5.43], [8.86, 0.25, 3.21], [3.15, 6.13, 4.24]], "O": [[7.95, 4.75, 8.11], [0.15, 1.58, 8.19], [2.01, 3.71, 5.04], [10.77, 6.45, 5.79], [6.45, 8.32, 1.18], [0.01, 3.25, 10.8], [11.02, 4.77, 8.58], [2.68, 3.15, 7.62], [10.86, 2.07, 2.16], [10.32, 3.55, 6.38], [2.68, 8.86, 9.11], [6.26, 5.09, 10.82], [0.19, 9.83, 9.09], [0.64, 8.97, 6.45], [10.96, 6.84, 10.53], [5.67, 2.41, 2.89], [9.93, 7.25, 8.01], [5.07, 4.32, 8.41], [6.52, 11.08, 11.12], [5.08, 7.41, 9.56], [7.7, 7.24, 9.97], [8.0, 1.75, 8.21], [0.73, 9.81, 3.38], [2.34, 0.09, 7.88], [2.76, 3.86, 10.72], [0.62, 6.92, 3.24], [1.5, 8.49, 0.84], [3.54, 10.01, 0.25], [8.34, 3.34, 2.82], [3.65, 9.44, 5.96], [10.8, 4.45, 3.6], [2.94, 0.81, 2.36], [0.77, 5.28, 1.25], [8.71, 1.97, 10.93], [2.34, 6.29, 9.57], [8.11, 10.06, 9.24], [0.85, 0.05, 0.5], [9.32, 6.19, 1.94], [3.68, 6.24, 1.34], [9.65, 8.97, 0.95], [5.89, 10.74, 2.73], [5.51, 6.46, 7.01], [7.7, 2.31, 5.23], [2.52, 6.92, 6.82], [7.72, 8.24, 6.81], [2.86, 1.26, 10.32], [2.84, 3.58, 2.38], [5.48, 9.9, 7.97], [6.94, 10.42, 5.04]], "Y": [[9.52, 8.53, 9.82], [3.78, 2.4, 4.13], [4.7, 4.24, 1.11], [1.95, 8.04, 4.84], [6.49, 3.08, 7.03], [3.59, 4.97, 6.37], [9.82, 0.43, 1.07], [7.62, 9.22, 2.9], [7.54, 10.75, 7.24], [1.06, 7.53, 8.29], [4.79, 0.65, 1.09], [9.78, 2.78, 9.07], [1.68, 2.2, 0.91], [4.17, 8.11, 7.64], [9.8, 2.6, 4.33], [3.34, 7.68, 10.94], [7.34, 6.43, 0.97], [9.93, 3.92, 1.47], [6.37, 9.13, 10.17]]}}, "density": {"method": "The volume that VASP's r²SCAN+rVV10 gave after the learned potential's quench.", "known_error": "It was 4% from the measured density (root mean square) in 45 oxide glasses and dense films.", "g_per_cm3": 7.5}, "thermal_conductivity": {"method": "Calculated by the harmonic theory of Allen and Feldman, in r²SCAN+rVV10 without spin, by our plane-wave PAW DFT code. That relaxed the cell's atoms again at its volume, to 0.003 eV/Å, and found its force constants by perturbation theory, at 500 eV and Γ. They were interpolated to 4×4×4 wavevectors, with the long-ranged forces of the Born charges. A mode's diffusivity sums its couplings to the others by the heat flux, and we gave that sum's delta function a Gaussian's standard deviation of 1 meV, which is four spacings of the lower half of the modes. The modes have Bose–Einstein statistics, and the structure is frozen at every temperature. Anharmonicity, the long free paths of sound waves, any electrons' heat and a film's interfaces are left out.", "known_error": "It usually reads low, and it failed its check on films. For about 55 bulk oxide glasses at room temperature, it gave a median 0.8 of the measured value, and 0.65 to 1.1 for eight in ten. About a quarter of those were measured as diffusivities, which we multiplied by our own heat capacities. For 19 oxide and nitride films the median was 0.8 too, but that range was 0.5 to 1.6, and it predicted the changes between one laboratory's films no better than assuming none. In–Zn and In–Ga–Zn oxides read 0.45 to 0.75, and no oxide of Hf or Zr could be checked. Other temperatures are nearly unchecked, and the cold values can be much lower still, as Si₃N₄'s was at 100 K.", "at_300_k_w_per_m_k": 0.827, "along_x_y_and_z_at_300_k_w_per_m_k": [0.79, 0.862, 0.83], "by_temperature_w_per_m_k": {"100 K": 0.425, "150 K": 0.581, "200 K": 0.693, "250 K": 0.772, "300 K": 0.827, "400 K": 0.895, "500 K": 0.931, "600 K": 0.953}}, "dielectric_response": {"method": "Perturbation theory in r²SCAN+rVV10 by our DFT code, on a shifted 2×2×2 mesh, with the ions' part from the harmonic modes at Γ. One soft mode can dominate that part in a cell.", "known_error": "These weren't themselves checked against measurements. In 356 oxide cells both constants were a median 2% above those of a method in VASP, whose static constant erred by about 25% against measured oxides. That one was 1.6 to 1.8 times too high for five of nine films with much La or Zr, and only 0.4 to 0.6 of the four highest measured constants, those of Nb₂O₅, SrTa₂O₆, LaLuO₃ and a bismuth borate.", "electronic_dielectric_constant": 4.72, "static_dielectric_constant": 21.3, "mean_born_charges_e": {"Hf": 4.68, "N": -3.09, "O": -2.57, "Y": 3.82}}, "notes_on_the_results": {"remarks": ["1 of the 6 melts showed Bragg peaks at first, and ended amorphous only when cooled again, faster."]}, "run_times": ["r²SCAN+rVV10 relaxation, perturbation theory with a field and Allen–Feldman sums in our DFT code (101 atoms): 987 s on 16 vCPUs (AMD EPYC)."]}